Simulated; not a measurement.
{"formula": "Mg2Ge3O8", "space_group": "C2/m", "property": "point defect", "of": {"defect": "interstitial Mg"}, "method": {"name": "HSE06 supercell at one k-point, with the atoms held where r²SCAN left them after a search in PBEsol, and corrected for its size", "program": "VASP 6.6.1, with our DFT code for the band gap and the permittivities, and pydefect 0.10.1 for the correction", "known_error": "This sort of defect wasn't checked systematically, but donors' levels deeper than 0.1 eV were 0.3 eV from measured ones on average, and anion vacancies' 0.5 eV."}, "notes": ["Charges from +2 to 0 were calculated, in a supercell of 78 atoms whose images lie 9.8 Å apart. There, at one mean-value k-point, away from Γ, VASP relaxed six defect structures with PBEsol, and then, with r²SCAN, the best at each charge that the defect held. A relaxation stops, often at its first step in the second functional, once it is predicted to gain under 4 meV more in the first or 8 meV in the second, and that gain is counted. One that runs out of steps may have up to 50 meV left. The size correction (after Kumagai and Oba) uses a static permittivity of 7.5 to 10.8 by axis.", "Only its likeliest places were calculated, so a lower one may have been missed. Only the nearest neighbours are listed, so longer bonds may be left out.", "The remaining notes are on the crystal's structure and ground state.", "The gap in r²SCAN is typically 20 to 30% too narrow, by our tests."], "caution": "Some of these results are doubtful; see the notes after them.", "values": {"host_band_gap_eV": 5.32, "stable_charges": null, "transition_levels": [{"charges": "+2/+1", "above_valence_band_eV": null, "below_conduction_band_eV": null}, {"charges": "+1/0", "above_valence_band_eV": null, "below_conduction_band_eV": null}]}, "structure": {"cell": {"a": 9.912, "b": 5.691, "c": 4.882, "beta": 102.67}, "sites": [["Mg", "4i", 0.2874, 0, 0.8953], ["Ge", "2a", 0, 0, 0], ["Ge", "4h", 0, 0.2603, 0.5], ["O", "4i", 0.0999, 0, 0.3728], ["O", "4i", 0.3946, 0, 0.5992], ["O", "8j", 0.1135, 0.2262, 0.8697]], "relaxed_in": "r²SCAN", "starting_structure": "a calculated one from the Alexandria database"}, "ground_state": {"method": "r²SCAN", "program": "our DFT code", "energy_above_hull_meV_per_atom": 37, "magnetic_order": "none"}, "notes_on_the_results": {"notes": ["VASP then ran HSE06 on two of the defect's structures and on the perfect cell, with the atoms held. Those are the states that were stable in r²SCAN or might become so, and the hybrid hasn't tested any other charge. The valence-band top is the perfect cell's highest level, moved by r²SCAN's step from its k-point to the true top, and the gap of 5.3 eV is HSE06's by our DFT code.", "As the Fermi level rises through the gap, the defect's charge seems to go from +2 to +1, then 0. (+2/+1) isn't settled: at a charge of +1, the study in r²SCAN, with self-interaction taken out, traps its electron, and the hybrid binds it less than that study does, and by under 0.6 eV if at all, on a structure from that study. (+1/0) isn't settled: at a charge of +1, the study in r²SCAN, with self-interaction taken out, traps its electron, and the hybrid binds it less than that study does, and by under 0.6 eV if at all, on a structure from that study. It isn't known whether the defect can turn negative.", "Counting from the valence-band top, the study from r²SCAN's energies, in the same gap, has (+2/+1) at 4.18 eV; (+1/0) not settled. That study's energy at a charge of +1 isn't plain r²SCAN's, whose self-interaction tends to spread a carrier. The trapped electron's energy is taken from its orbital, as calculated in the same structure without that carrier. Not all of that study's levels are settled.", "At a charge of +2, it has 6 O at 1.98 to 2.31 Å.", "With self-interaction taken out, the study in r²SCAN traps an electron 1.14 eV from the conduction-band bottom, at a charge of +1. Methods can differ by half an eV or more on such a carrier, even on one structure.", "These further numbers aren't settled. A state at a charge of +1 isn't counted, since a carrier is bound less than in r²SCAN with its self-interaction taken out. If it is counted, then by HSE06's own states, at +2 and +1, (+2/+1) lies 0.40 eV below the conduction-band bottom.", "HSE06 often makes so wide a gap too narrow, by a few tenths of an eV or, in the widest, by over 2 eV, so levels may lie further from one edge or both than is given, and one just inside the true gap may be missed."]}, "run_times": {"this_property": ["Our DFT code, r²SCAN single point (13 atoms, 64 k-points): 5 s on 4 vCPUs (AMD EPYC 9R45).", "Our DFT code, HSE06 single point with band energies (13 atoms, 48 k-points, bands at 1 k-point): 29 s on 16 vCPUs (AMD EPYC).", "Our DFT code, r²SCAN single point with band energies (13 atoms, 150 k-points, bands at 4 k-points): 8 s on 4 vCPUs (Intel Xeon Platinum 8488C).", "Our DFT code, r²SCAN DFPT Γ-point phonons, permittivity and Born charges with their ground state (13 atoms, 64 k-points, further k-points of its own for the field's response): 82 s on 4 vCPUs (Intel Xeon Platinum 8259CL).", "pydefect, finite-size charge corrections, 12 runs: 2 to 11 s each on 4 vCPUs (AMD EPYC), summing to 42 s.", "Its runs, timed or not, include those on the perfect crystal, and the semilocal search for the defect's structures."]}}